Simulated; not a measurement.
{"formula": "NiN2S2", "space_group": "C2/m", "property": "effective masses", "method": {"name": "r²SCAN+rVV10 without spin–orbit coupling or phonons, as the bare bands' conductivity masses, averaged over each edge's carriers at 300 K", "program": "The DFT code and BoltzTraP2 26.3.1", "known_error": "We have no test on the edges of a gap that may lie between d levels, whose masses depend strongly on the functional."}, "notes": ["The layers lie in the ab plane.", "A carrier's mass is the harmonic mean over directions.", "The distance to the next band is the least at one k-point, among the states within 0.1 eV of the edge.", "Values are capped at 50 mₑ. A heavier mass is only rough, and the interpolation's noise can make it far too light.", "Coordinates of k are in the reciprocal axes of the conventional cell."], "caution": "The crystal's structure or ground state is in some doubt; see the notes after the results.", "values": {"electron_mass_mₑ": 0.95, "electron_masses_by_direction_mₑ": {"along a": 0.62, "along b": 0.65, "normal to the ab plane": 39}, "electron_mass_within_layers_mₑ": 0.64, "electron_density_of_states_mass_mₑ": 6.3, "effective_density_of_conduction_states_at_300_K_per_cm3": 4e+20, "conduction_bottom_at": "near k = (0.75, 0.25, −0.13)", "distance_to_the_next_conduction_band_eV": 0.43, "hole_mass_mₑ": 1.1, "hole_masses_by_direction_mₑ": {"along b": 0.72, "along a": 0.8, "normal to the ab plane": "over 50"}, "hole_mass_within_layers_mₑ": 0.76, "hole_density_of_states_mass_mₑ": 3.0, "effective_density_of_valence_states_at_300_K_per_cm3": 1.3e+20, "valence_top_at": "Γ", "distance_to_the_next_valence_band_eV": 0.01}, "structure": {"cell": {"a": 5.747, "b": 3.312, "c": 9.557, "beta": 82.75}, "sites": [["Ni", "2a", 0, 0, 0], ["N", "4i", 0.5494, 0, 0.4472], ["S", "4i", 0.3071, 0, 0.1243]], "relaxed_in": "r²SCAN+rVV10", "starting_structure": "a calculated one from the Alexandria database"}, "ground_state": {"method": "r²SCAN+rVV10", "program": "dft", "energy_above_hull_meV_per_atom": 96, "magnetic_order": "none"}, "notes_on_the_results": {"notes": ["Holes, whose edge lies at Γ: 0.72 mₑ along b, 0.80 along a and over 280 normal to the ab plane, with a harmonic mean of 1.14. Within the layers the mass runs from 0.72 mₑ along b to 0.80 along a, with a harmonic mean of 0.76. Their density-of-states mass, with all bands and valleys, is 3.01 mₑ. At the edge's own wavevector, the next band lies 0.02 eV lower. Among the states within 0.1 eV of the edge, that vertical distance falls to about 0.01 eV.", "The remaining notes are on the crystal's structure and ground state.", "The crystal's relaxation moved far from the starting structure.", "At its size, the gap in r²SCAN+rVV10 is typically 20 to 40% too narrow, by our tests, and can be under half the real one."]}, "run_times": {"this_property": ["r²SCAN+rVV10 single point with band energies, 2 runs (5 atoms, 288 k-points): 7 s (bands at 2 k-points) and 14 s (bands at 165 k-points) on 4 vCPUs (AMD EPYC).", "r²SCAN+rVV10 single point with band energies, 4 runs (5 atoms, 288 k-points): from 5 s (bands at 265 k-points) to 8 s (bands at 320 k-points) on 16 vCPUs (AMD EPYC), summing to 26 s.", "BoltzTraP2, band interpolation and Boltzmann transport (5 atoms, 4 bands, 685 irreducible k-points): 10 s on 4 vCPUs (AMD EPYC).", "Together these used 9.0 vCPU-minutes."]}}